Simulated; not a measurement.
{"formula": "Li2PaTi2S6", "space_group": "C2/m", "property": "electric field gradients and quadrupole couplings", "method": {"name": "r²SCAN", "program": "dft", "known_error": "In our tests on 74 crystals, none a known magnet or with a U, 83 quadrupole couplings lay typically 10% from the measured ones, but small ones can be far off, and in four salts with nearly degenerate d orbitals Fe's Mössbauer splittings were mostly 1.6 to 3 times too large."}, "notes": ["The gradients are for atoms at rest. Vzz is the tensor's principal value of largest size. A coupling is the size of eQVzz/h, for the isotope's tabulated quadrupole moment Q (Stone, IAEA, INDC(NDS)-0833, 2021). A site's number counts its element's sites in the structure's order.", "Spin–orbit coupling is left out, which can move the gradients at and beside Pa. In our tests it moved some heavy elements' by next to nothing, and Bi's in Bi₂Se₃ by over half.", "The gradients are those of the magnetic state, whose order, uneven filling of the orbitals or slight distortion can give a site a gradient or an asymmetry that the structure's symmetry forbids. Where it makes a site's atoms differ, the largest is given. An NQR line leaves out the hyperfine field of that order, which would split it.", "The remaining notes are on the crystal's structure and ground state.", "Few compounds of Pa have been made, so a missing competing phase is likelier than usual.", "A partly filled 5f shell has several states in r²SCAN, and a calculation can end in one that is up to 0.1 eV per atom above the lowest, with another gap and another ranking of the magnetic orders.", "r²SCAN puts the filled 5f levels of protactinium too high and the empty ones too low, which can close a gap.", "Without a U, r²SCAN can turn an insulating sulfide or selenide with moments into a metal, as r²SCAN did GaV₄S₈ in our tests, though most such metals had no gap in HSE06 either.", "r²SCAN can give a metal moments that are too large, or that the real one lacks, and can choose the wrong order."], "caution": "Some of these results are doubtful; see the notes after them.", "values": {"sites": {"Li": {"Vzz_1e21_V_per_m2": 0.02}, "Pa": {"Vzz_1e21_V_per_m2": null}, "Ti": {"Vzz_1e21_V_per_m2": 0.83, "asymmetry": 0.36, "Vzz_axis": "along c", "isotope": "49Ti", "quadrupole_coupling_size_MHz": 4.97, "highest_NQR_line_MHz": 1.05}, "S1": {"Vzz_1e21_V_per_m2": -4.05, "asymmetry": 0.23, "isotope": "33S", "quadrupole_coupling_size_MHz": 6.8, "highest_NQR_line_MHz": 3.43}, "S2": {"Vzz_1e21_V_per_m2": -2.94, "asymmetry": 0.64, "isotope": "33S", "quadrupole_coupling_size_MHz": 4.93, "highest_NQR_line_MHz": 2.63}}}, "structure": {"cell": {"a": 6.302, "b": 10.997, "c": 6.534, "beta": 108.95}, "sites": [["Li", "4g", 0, 0.1691, 0], ["Pa", "2c", 0, 0, 0.5], ["Ti", "4h", 0, 0.3356, 0.5], ["S", "4i", 0.2684, 0, 0.2614], ["S", "8j", 0.2498, 0.3235, 0.2642]], "relaxed_in": "r²SCAN", "starting_structure": "a calculated one from the Alexandria database"}, "ground_state": {"method": "r²SCAN", "program": "dft", "energy_above_hull_meV_per_atom": 32, "magnetic_order": "antiferromagnetic", "kind_of_order_is_decided_in_this_method": false}, "notes_on_the_results": {"notes": ["In 10²¹ V/m², Vzz comes out as +11.1 (asymmetry 0.41) at Pa. That isn't given as a value, since the f shell may be partly filled, and this calculation can't be relied on for which of its orbitals are filled.", "At Li, S1 and S2, a coarser mesh of k-points may change the gradient by up to a quarter, or by 0.04 × 10²¹ V/m² where it is small.", "At Li the asymmetry comes out as 0.16, and 7Li's coupling and highest NQR line as 0.022 and 0.011 MHz. Only Vzz is given as a value, and it shows only that the gradient is near zero, since in a metal so small a one may be mostly the k-mesh's noise.", "The remaining notes are on the crystal's structure and ground state.", "The ground state's moments on protactinium are the spins alone, without the orbital moments that spin–orbit coupling brings. The real moments on protactinium, and their order, may be quite different, or they may vanish.", "The magnetic order is undecided, since the lowest states are too close to rank with confidence."]}, "run_times": {"this_property": ["r²SCAN single point with electric field gradients, 2 runs (22 atoms, spin-polarised): 48 s (240 k-points) and 1.8 min (500 k-points) on 16 vCPUs (Intel Xeon)."]}}